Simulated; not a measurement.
{"formula": "Mg7SCl12", "space_group": "R-3", "property": "band gap", "method": {"name": "HSE06, without phonons or spin–orbit coupling, but for the values that name the coupling", "program": "dft"}, "structure": {"cell": {"a": 13.079, "c": 8.903}, "sites": [["Mg", "3a", 0, 0, 0], ["Mg", "18f", 0.0485, 0.1814, 0.3303], ["S", "3b", 0, 0, 0.5], ["Cl", "18f", 0.0296, 0.5844, 0.1581], ["Cl", "18f", 0.0497, 0.1705, 0.8303]], "relaxed_in": "r²SCAN", "starting_structure": "a calculated one from the Alexandria database"}, "values": {"band_gap_eV": 6.14, "gap_type": "direct", "valence_top_at": "Γ", "conduction_bottom_at": "Γ", "least_direct_gap_eV": 6.14, "band_gap_with_spin_orbit_eV": 6.13}, "ground_state": {"method": "r²SCAN", "program": "dft", "energy_above_hull_meV_per_atom": 30, "band_gap_eV": 5.69, "magnetic_order": "none"}, "notes_on_the_results": {"notes": ["The gap with spin–orbit coupling is HSE06's, less the 0.01 eV that the coupling takes from the gap in r²SCAN on this structure."], "on_the_method": {"known_error": "In our tests on 19 crystals other than halides to which it gave over 6 eV, HSE06 missed the measured gap, mostly an edge of absorption, by 0.65 eV on average, and was usually too narrow."}}, "run_times": {"this_property": ["HSE06 single point with band energies (20 atoms, 3×3×3 k-mesh, bands at 3 k-points): 41 s on 16 vCPUs (Intel Xeon).", "r²SCAN+SOC single point with band energies (20 atoms, 3×3×3 k-mesh, with a search for the band edges over many further k-points): 28 s on 16 vCPUs (Intel Xeon).", "Together these used 18 vCPU-minutes.", "Of these, the runs added for a study of the band edges with spin–orbit coupling (methods run: r²SCAN+SOC) used 7.5 vCPU-minutes.", "A calculation may also rest on runs that weren't added for it."]}}